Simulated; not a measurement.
{"material": "amorphous Al₅₇Ti₂₉Hf₁₄ oxide", "nominal_atomic_percent": {"Al": 20.99, "Hf": 5.16, "O": 63.17, "Ti": 10.68}, "how_its_cells_were_made": "The learned potential PET-MAD-S 1.6 cooled 6 melts of about 101 atoms (starting temperature 3100 to 3600 K) at 69 to 79 K/ps, with its pressure corrected to DFT's, to 45% of their starting temperature, and then to 300 K in a few ps. VASP, in r²SCAN+rVV10 without spin, then relaxed each glass's atoms and volume at 0 K. Springs kept the hot anions from pairing. So fast a quench leaves more disorder than a real glass has, and the composition may really crystallise or unmix.", "cell": "Number 4 of 6. One cell's values scatter about the glass's.", "atoms_in_the_cell": {"Al": 20, "Hf": 6, "O": 62, "Ti": 10}, "structure": {"method": "A learned potential's quench, last relaxed in r²SCAN+rVV10 by our DFT code.", "cubic_cell_side_angstrom": 10.098, "positions_angstrom": {"Al": [[4.12, 9.06, 4.38], [5.14, 6.02, 3.22], [9.63, 5.22, 1.16], [4.83, 2.54, 3.39], [7.51, 6.49, 5.25], [5.41, 4.27, 5.72], [9.44, 2.58, 2.42], [9.99, 1.32, 7.31], [7.97, 8.51, 7.12], [5.27, 8.34, 7.06], [6.91, 0.87, 1.49], [9.65, 7.22, 2.97], [7.03, 9.05, 4.05], [5.73, 0.37, 8.96], [1.95, 1.42, 4.23], [5.47, 8.8, 1.8], [5.4, 6.14, 0.2], [3.46, 0.93, 1.12], [6.72, 3.91, 1.38], [7.34, 5.69, 7.79]], "Hf": [[2.41, 4.5, 3.13], [4.35, 3.37, 8.57], [9.76, 4.65, 4.66], [7.51, 2.78, 8.62], [2.7, 7.91, 1.38], [0.14, 9.97, 1.62]], "O": [[1.93, 7.56, 9.47], [4.21, 9.74, 7.85], [6.05, 5.59, 4.77], [5.98, 7.67, 3.21], [4.43, 4.27, 3.52], [2.3, 3.99, 1.26], [9.32, 9.69, 7.02], [3.96, 7.15, 7.5], [7.28, 1.22, 9.83], [3.28, 2.18, 9.91], [3.94, 4.5, 6.68], [0.76, 1.05, 5.75], [8.55, 6.1, 3.87], [3.38, 7.54, 4.9], [3.36, 6.3, 2.57], [1.21, 0.39, 8.31], [0.41, 3.64, 6.39], [6.82, 6.55, 9.35], [6.63, 9.19, 8.08], [2.14, 9.89, 0.9], [8.26, 2.04, 6.83], [0.81, 0.25, 3.52], [6.17, 0.04, 2.92], [8.43, 4.65, 8.74], [8.58, 1.11, 2.07], [5.05, 0.28, 0.57], [3.11, 0.23, 5.12], [0.86, 8.01, 2.04], [5.64, 1.9, 8.06], [1.68, 5.29, 4.96], [7.09, 8.95, 0.89], [8.43, 3.15, 4.11], [0.48, 7.79, 4.67], [9.89, 2.63, 8.62], [8.61, 5.44, 6.31], [0.58, 1.95, 1.12], [6.36, 4.24, 7.27], [9.01, 7.52, 8.23], [6.11, 3.74, 9.83], [0.72, 3.08, 3.49], [8.09, 8.22, 5.36], [3.04, 2.08, 7.18], [2.78, 2.93, 4.76], [4.1, 5.28, 9.47], [3.82, 9.08, 2.63], [4.66, 7.67, 0.61], [8.05, 0.44, 4.74], [0.51, 4.85, 9.89], [1.71, 8.6, 6.87], [2.17, 4.03, 8.38], [5.7, 2.6, 5.01], [3.41, 1.69, 2.74], [0.45, 5.49, 2.68], [5.98, 5.44, 1.72], [5.57, 9.08, 5.4], [8.82, 6.77, 1.21], [8.52, 3.87, 1.48], [6.66, 7.06, 6.84], [8.84, 8.85, 3.13], [9.58, 9.15, 9.96], [1.25, 6.07, 7.34], [6.14, 2.48, 2.18]], "Ti": [[2.32, 3.62, 6.35], [2.8, 6.24, 8.46], [0.05, 4.59, 8.04], [8.09, 7.84, 10.03], [9.78, 9.55, 4.88], [1.88, 7.12, 5.69], [0.56, 8.69, 8.43], [7.5, 2.04, 5.19], [2.72, 0.26, 7.01], [1.53, 3.07, 10.08]]}}, "density": {"method": "The volume that VASP's r²SCAN+rVV10 gave after the learned potential's quench.", "known_error": "It was 4% from the measured density (root mean square) in 45 oxide glasses and dense films.", "g_per_cm3": 4.97}, "thermal_conductivity": {"method": "Calculated by the harmonic theory of Allen and Feldman, in r²SCAN+rVV10 without spin, by our plane-wave PAW DFT code. That relaxed the cell's atoms again at its volume, to 0.003 eV/Å, and found its force constants by perturbation theory, at 500 eV and Γ. They were interpolated to 4×4×4 wavevectors, with the long-ranged forces of the Born charges. A mode's diffusivity sums its couplings to the others by the heat flux, and we gave that sum's delta function a Gaussian's standard deviation of 1.4 meV, which is four spacings of the lower half of the modes. The modes have Bose–Einstein statistics, and the structure is frozen at every temperature. Anharmonicity, the long free paths of sound waves, any electrons' heat and a film's interfaces are left out.", "known_error": "It usually reads low, and it failed its check on films. For about 55 bulk oxide glasses at room temperature, it gave a median 0.8 of the measured value, and 0.65 to 1.1 for eight in ten. About a quarter of those were measured as diffusivities, which we multiplied by our own heat capacities. For 19 oxide and nitride films the median was 0.8 too, but that range was 0.5 to 1.6, and it predicted the changes between one laboratory's films no better than assuming none. In–Zn and In–Ga–Zn oxides read 0.45 to 0.75, and no oxide of Hf or Zr could be checked. Other temperatures are nearly unchecked, and the cold values can be much lower still, as Si₃N₄'s was at 100 K.", "at_300_k_w_per_m_k": 1.23, "along_x_y_and_z_at_300_k_w_per_m_k": [1.24, 1.23, 1.23], "by_temperature_w_per_m_k": {"100 K": 0.461, "150 K": 0.735, "200 K": 0.952, "250 K": 1.11, "300 K": 1.23, "400 K": 1.39, "500 K": 1.48, "600 K": 1.53}}, "dielectric_response": {"method": "Perturbation theory in r²SCAN+rVV10 by our DFT code, on a shifted 2×2×2 mesh, with the ions' part from the harmonic modes at Γ. One soft mode can dominate that part in a cell.", "known_error": "These weren't themselves checked against measurements. In 356 oxide cells both constants were a median 2% above those of a method in VASP, whose static constant erred by about 25% against measured oxides. That one was 1.6 to 1.8 times too high for five of nine films with much La or Zr, and only 0.4 to 0.6 of the four highest measured constants, those of Nb₂O₅, SrTa₂O₆, LaLuO₃ and a bismuth borate.", "electronic_dielectric_constant": 4.07, "static_dielectric_constant": 17.9, "mean_born_charges_e": {"Al": 3.12, "Hf": 4.95, "O": -2.21, "Ti": 4.52}}, "run_times": ["r²SCAN+rVV10 relaxation, perturbation theory with a field and Allen–Feldman sums in our DFT code (98 atoms): 410 s on 16 vCPUs (AMD EPYC)."]}